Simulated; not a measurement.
{"material": "amorphous Ti₀.₇Y₀.₃O₁.₈₅ on 4H-SiC", "family": "amorphous insulators on GaN and silicon carbide", "design": {"channel": "4H-SiC", "host": "Ti", "guest": "Y", "share": 0.3, "nitrogen": 0}, "what": "one periodic stack of amorphous Ti₀.₇Y₀.₃O₁.₈₅ and 4H-SiC(0001), with two interfaces", "formula": "Ti23Y10C120H24O73Si120", "method": "Quenched from the melt with the learned potential PET-MAD, and partly relaxed in r²SCAN with the channel's inner planes held. The barriers use this stack's line-up, HSE06 edges for the channel, and dielectric-dependent PBE0 edges for the vibrating glass. The channel is two mirrored halves, whose backs are capped with hydrogen and face each other across a gap.", "check_against_measurements": {"summary": "Barriers for holes were compared with 18 photoemission values from three groups, mostly of simple oxides on GaN. A change of insulator within one group's values was 0.63 eV off, against 1.03 eV for predicting no change, but among the metal oxides alone it was hardly better than predicting no change. Barriers for electrons failed the same check (1.6 eV off, no better than no change), and oxynitrides, the interface's own dipole and the other properties are unchecked.", "properties": {"barrier for holes": {"bar": "missed, with an error in a change of 0.63 eV, where 0.5 was allowed and predicting no change gives 1.03", "least_change_taken_as_resolved": "0.65 eV"}}, "failed": {"barrier for electrons": "an error in a change of 1.63 eV, against a bar of 0.50 and 1.60 for predicting no change"}}, "known_limit": "Against 12 measured cases on GaN and SiC, ten of this method's conduction edges were within about 0.8 eV, as often high as low. MgO's was about 3 eV too low, and that of an oxide of Al and Ti 1.5 eV too high. So a change in the barrier for electrons between insulators was no better than predicting none.", "caveats": ["By our own rule, a cell is partly crystallised if its cations' strongest Bragg peak is over half a perfect crystal's. Glassy ones have 0.15 to 0.4 of it, and some lie between.", "The hybrid's gaps of these glasses can miss those of real films by about 2 eV either way. Silica's is 9.9 eV against a measured 8.9 (Afanas'ev and Stesmans, 2000), and MgO's barriers on GaN are 2.3 eV for holes and 0.1 for electrons, against a measured 1.2 and 2.8 (Supardan and colleagues, 2019)."], "quench_ps": 13.8, "partly_crystallised": false, "strongest_bragg_peak_of_the_cations": 0.303, "barriers_ev": {"electrons": -0.549, "holes": 2.319}, "r2scan_gap_at_one_k_point_ev": 1.229, "largest_force_left_ev_angstrom": 0.403, "structure_from_learned_potential": {"lattice_angstrom": [[9.228, 5.328, 0.0], [-9.228, 5.328, 0.0], [0.0, 0.0, 43.749]], "sites_fractional": [["Si", 0.9996, 0.5022, 0.6251], ["Si", 0.1644, 0.8353, 0.6261], ["Si", 0.995, 0.9982, 0.625], ["Si", 0.1692, 0.336, 0.627], ["Si", 0.3272, 0.6683, 0.626], ["Si", 0.3287, 0.1657, 0.6266], ["Si", 0.4974, 0.5035, 0.6254], ["Si", 0.664, 0.8371, 0.6274], ["Si", 0.4978, 0.0033, 0.6279], ["Si", 0.6636, 0.3361, 0.6264], ["Si", 0.8298, 0.6663, 0.6237], ["Si", 0.8318, 0.1693, 0.6271], ["C", 0.1637, 0.6693, 0.6109], ["C", 0.3318, 0.0021, 0.6121], ["C", 0.1637, 0.1671, 0.6122], ["C", 0.3315, 0.5024, 0.6118], ["C", 0.4973, 0.8353, 0.613], ["C", 0.4959, 0.3342, 0.6125], ["C", 0.6633, 0.6696, 0.6116], ["C", 0.8302, 0.0013, 0.6122], ["C", 0.6647, 0.1692, 0.6126], ["C", 0.831, 0.4992, 0.6112], ["C", 0.9974, 0.8337, 0.6111], ["C", 0.0015, 0.3344, 0.6125], ["Si", 0.1663, 0.6673, 0.5685], ["Si", 0.3333, 0.0005, 0.5691], ["Si", 0.1662, 0.1668, 0.5689], ["Si", 0.3328, 0.5003, 0.5688], ["Si", 0.4996, 0.8339, 0.5695], ["Si", 0.4991, 0.333, 0.569], ["Si", 0.6657, 0.6675, 0.5687], ["Si", 0.8324, 0.0001, 0.569], ["Si", 0.6662, 0.1671, 0.5694], ["Si", 0.8329, 0.4993, 0.5685], ["Si", 0.9999, 0.8335, 0.5684], ["Si", 0.0005, 0.3333, 0.5692], ["C", 0.1667, 0.5, 0.5546], ["C", 0.3333, 0.8333, 0.5546], ["C", 0.1667, 1.0, 0.5546], ["C", 0.3333, 0.3333, 0.5546], ["C", 0.5, 0.6667, 0.5546], ["C", 0.5, 0.1667, 0.5546], ["C", 0.6667, 0.5, 0.5546], ["C", 0.8333, 0.8333, 0.5546], ["C", 0.6667, 1.0, 0.5546], ["C", 0.8333, 0.3333, 0.5546], ["C", 0.0, 0.6667, 0.5546], ["C", 0.0, 0.1667, 0.5546], ["Si", 0.1667, 0.5, 0.5113], ["Si", 0.3333, 0.8333, 0.5113], ["Si", 0.1667, 1.0, 0.5113], ["Si", 0.3333, 0.3333, 0.5113], ["Si", 0.5, 0.6667, 0.5113], ["Si", 0.5, 0.1667, 0.5113], ["Si", 0.6667, 0.5, 0.5113], ["Si", 0.8333, 0.8333, 0.5113], ["Si", 0.6667, 1.0, 0.5113], ["Si", 0.8333, 0.3333, 0.5113], ["Si", 0.0, 0.6667, 0.5113], ["Si", 0.0, 0.1667, 0.5113], ["C", 0.1667, 0.6667, 0.4969], ["C", 0.3333, 0.0, 0.4969], ["C", 0.1667, 0.1667, 0.4969], ["C", 0.3333, 0.5, 0.4969], ["C", 0.5, 0.8333, 0.4969], ["C", 0.5, 0.3333, 0.4969], ["C", 0.6667, 0.6667, 0.4969], ["C", 0.8333, 0.0, 0.4969], ["C", 0.6667, 0.1667, 0.4969], ["C", 0.8333, 0.5, 0.4969], ["C", 0.0, 0.8333, 0.4969], ["C", 0.0, 0.3333, 0.4969], ["Si", 0.1667, 0.6667, 0.4537], ["Si", 0.3333, 0.0, 0.4537], ["Si", 0.1667, 0.1667, 0.4537], ["Si", 0.3333, 0.5, 0.4537], ["Si", 0.5, 0.8333, 0.4537], ["Si", 0.5, 0.3333, 0.4537], ["Si", 0.6667, 0.6667, 0.4537], ["Si", 0.8333, 0.0, 0.4537], ["Si", 0.6667, 0.1667, 0.4537], ["Si", 0.8333, 0.5, 0.4537], ["Si", 0.0, 0.8333, 0.4537], ["Si", 0.0, 0.3333, 0.4537], ["C", 1.0, 0.5, 0.4395], ["C", 0.1667, 0.8333, 0.4395], ["C", 0.0, 0.0, 0.4395], ["C", 0.1667, 0.3333, 0.4395], ["C", 0.3333, 0.6667, 0.4395], ["C", 0.3333, 0.1667, 0.4395], ["C", 0.5, 0.5, 0.4395], ["C", 0.6667, 0.8333, 0.4395], ["C", 0.5, 1.0, 0.4395], ["C", 0.6667, 0.3333, 0.4395], ["C", 0.8333, 0.6667, 0.4395], ["C", 0.8333, 0.1667, 0.4395], ["Si", 1.0, 0.5, 0.3962], ["Si", 0.1667, 0.8333, 0.3962], ["Si", 0.0, 0.0, 0.3962], ["Si", 0.1667, 0.3333, 0.3962], ["Si", 0.3333, 0.6667, 0.3962], ["Si", 0.3333, 0.1667, 0.3962], ["Si", 0.5, 0.5, 0.3962], ["Si", 0.6667, 0.8333, 0.3962], ["Si", 0.5, 1.0, 0.3962], ["Si", 0.6667, 0.3333, 0.3962], ["Si", 0.8333, 0.6667, 0.3962], ["Si", 0.8333, 0.1667, 0.3962], ["C", 0.1667, 0.6667, 0.3818], ["C", 0.3333, 0.0, 0.3818], ["C", 0.1667, 0.1667, 0.3818], ["C", 0.3333, 0.5, 0.3818], ["C", 0.5, 0.8333, 0.3818], ["C", 0.5, 0.3333, 0.3818], ["C", 0.6667, 0.6667, 0.3818], ["C", 0.8333, 0.0, 0.3818], ["C", 0.6667, 0.1667, 0.3818], ["C", 0.8333, 0.5, 0.3818], ["C", 0.0, 0.8333, 0.3818], ["C", 0.0, 0.3333, 0.3818], ["H", 0.1667, 0.6667, 0.3573], ["H", 0.3333, 0.0, 0.3573], ["H", 0.1667, 0.1667, 0.3573], ["H", 0.3333, 0.5, 0.3573], ["H", 0.5, 0.8333, 0.3573], ["H", 0.5, 0.3333, 0.3573], ["H", 0.6667, 0.6667, 0.3573], ["H", 0.8333, 0.0, 0.3573], ["H", 0.6667, 0.1667, 0.3573], ["H", 0.8333, 0.5, 0.3573], ["H", 0.0, 0.8333, 0.3573], ["H", 0.0, 0.3333, 0.3573], ["Si", 0.0008, 0.5122, 0.9982], ["Si", 0.175, 0.8401, 0.0018], ["Si", 0.0005, 0.9986, 0.9965], ["Si", 0.169, 0.3391, 0.9993], ["Si", 0.3354, 0.6721, 0.9989], ["Si", 0.3351, 0.1753, 0.9982], ["Si", 0.5024, 0.5032, 0.0011], ["Si", 0.6673, 0.8321, 0.9984], ["Si", 0.5041, 0.0047, 0.9998], ["Si", 0.6665, 0.337, 0.9991], ["Si", 0.8291, 0.6675, 0.0022], ["Si", 0.8358, 0.1738, 0.9975], ["C", 0.1704, 0.6711, 0.0145], ["C", 0.3388, 0.0093, 0.014], ["C", 0.1652, 0.1685, 0.0129], ["C", 0.3351, 0.5054, 0.0139], ["C", 0.5024, 0.8362, 0.0136], ["C", 0.5001, 0.336, 0.0146], ["C", 0.6651, 0.6695, 0.0157], ["C", 0.8347, 0.0028, 0.012], ["C", 0.6691, 0.1702, 0.0137], ["C", 0.8327, 0.5025, 0.0149], ["C", 0.0026, 0.8347, 0.0139], ["C", 0.0019, 0.341, 0.0123], ["Si", 0.1671, 0.6668, 0.0575], ["Si", 0.3348, 0.0025, 0.0574], ["Si", 0.166, 0.1666, 0.0566], ["Si", 0.3335, 0.5011, 0.0573], ["Si", 0.5007, 0.8337, 0.0571], ["Si", 0.4999, 0.3334, 0.0574], ["Si", 0.6661, 0.6672, 0.0581], ["Si", 0.8337, 0.0007, 0.0562], ["Si", 0.6672, 0.1671, 0.057], ["Si", 0.8332, 0.5, 0.0575], ["Si", 0.0005, 0.8339, 0.0573], ["Si", 1.0, 0.3345, 0.0564], ["C", 0.1667, 0.5, 0.0718], ["C", 0.3333, 0.8333, 0.0718], ["C", 0.1667, 1.0, 0.0718], ["C", 0.3333, 0.3333, 0.0718], ["C", 0.5, 0.6667, 0.0718], ["C", 0.5, 0.1667, 0.0718], ["C", 0.6667, 0.5, 0.0718], ["C", 0.8333, 0.8333, 0.0718], ["C", 0.6667, 1.0, 0.0718], ["C", 0.8333, 0.3333, 0.0718], ["C", 0.0, 0.6667, 0.0718], ["C", 0.0, 0.1667, 0.0718], ["Si", 0.1667, 0.5, 0.1151], ["Si", 0.3333, 0.8333, 0.1151], ["Si", 0.1667, 1.0, 0.1151], ["Si", 0.3333, 0.3333, 0.1151], ["Si", 0.5, 0.6667, 0.1151], ["Si", 0.5, 0.1667, 0.1151], ["Si", 0.6667, 0.5, 0.1151], ["Si", 0.8333, 0.8333, 0.1151], ["Si", 0.6667, 1.0, 0.1151], ["Si", 0.8333, 0.3333, 0.1151], ["Si", 0.0, 0.6667, 0.1151], ["Si", 0.0, 0.1667, 0.1151], ["C", 0.1667, 0.6667, 0.1295], ["C", 0.3333, 0.0, 0.1295], ["C", 0.1667, 0.1667, 0.1295], ["C", 0.3333, 0.5, 0.1295], ["C", 0.5, 0.8333, 0.1295], ["C", 0.5, 0.3333, 0.1295], ["C", 0.6667, 0.6667, 0.1295], ["C", 0.8333, 0.0, 0.1295], ["C", 0.6667, 0.1667, 0.1295], ["C", 0.8333, 0.5, 0.1295], ["C", 0.0, 0.8333, 0.1295], ["C", 0.0, 0.3333, 0.1295], ["Si", 0.1667, 0.6667, 0.1727], ["Si", 0.3333, 0.0, 0.1727], ["Si", 0.1667, 0.1667, 0.1727], ["Si", 0.3333, 0.5, 0.1727], ["Si", 0.5, 0.8333, 0.1727], ["Si", 0.5, 0.3333, 0.1727], ["Si", 0.6667, 0.6667, 0.1727], ["Si", 0.8333, 0.0, 0.1727], ["Si", 0.6667, 0.1667, 0.1727], ["Si", 0.8333, 0.5, 0.1727], ["Si", 0.0, 0.8333, 0.1727], ["Si", 0.0, 0.3333, 0.1727], ["C", 1.0, 0.5, 0.1869], ["C", 0.1667, 0.8333, 0.1869], ["C", 0.0, 0.0, 0.1869], ["C", 0.1667, 0.3333, 0.1869], ["C", 0.3333, 0.6667, 0.1869], ["C", 0.3333, 0.1667, 0.1869], ["C", 0.5, 0.5, 0.1869], ["C", 0.6667, 0.8333, 0.1869], ["C", 0.5, 1.0, 0.1869], ["C", 0.6667, 0.3333, 0.1869], ["C", 0.8333, 0.6667, 0.1869], ["C", 0.8333, 0.1667, 0.1869], ["Si", 1.0, 0.5, 0.2302], ["Si", 0.1667, 0.8333, 0.2302], ["Si", 0.0, 0.0, 0.2302], ["Si", 0.1667, 0.3333, 0.2302], ["Si", 0.3333, 0.6667, 0.2302], ["Si", 0.3333, 0.1667, 0.2302], ["Si", 0.5, 0.5, 0.2302], ["Si", 0.6667, 0.8333, 0.2302], ["Si", 0.5, 1.0, 0.2302], ["Si", 0.6667, 0.3333, 0.2302], ["Si", 0.8333, 0.6667, 0.2302], ["Si", 0.8333, 0.1667, 0.2302], ["C", 0.1667, 0.6667, 0.2446], ["C", 0.3333, 0.0, 0.2446], ["C", 0.1667, 0.1667, 0.2446], ["C", 0.3333, 0.5, 0.2446], ["C", 0.5, 0.8333, 0.2446], ["C", 0.5, 0.3333, 0.2446], ["C", 0.6667, 0.6667, 0.2446], ["C", 0.8333, 0.0, 0.2446], ["C", 0.6667, 0.1667, 0.2446], ["C", 0.8333, 0.5, 0.2446], ["C", 0.0, 0.8333, 0.2446], ["C", 0.0, 0.3333, 0.2446], ["H", 0.1667, 0.6667, 0.2691], ["H", 0.3333, 0.0, 0.2691], ["H", 0.1667, 0.1667, 0.2691], ["H", 0.3333, 0.5, 0.2691], ["H", 0.5, 0.8333, 0.2691], ["H", 0.5, 0.3333, 0.2691], ["H", 0.6667, 0.6667, 0.2691], ["H", 0.8333, 0.0, 0.2691], ["H", 0.6667, 0.1667, 0.2691], ["H", 0.8333, 0.5, 0.2691], ["H", 0.0, 0.8333, 0.2691], ["H", 0.0, 0.3333, 0.2691], ["O", 0.9956, 0.9919, 0.6629], ["O", 0.022, 0.8893, 0.8916], ["O", 0.9359, 0.695, 0.7512], ["Y", 0.7723, 0.2742, 0.698], ["O", 0.1124, 0.0137, 0.8401], ["O", 0.5515, 0.1435, 0.7889], ["Ti", 0.2355, 0.2521, 0.7621], ["O", 0.7893, 0.8506, 0.767], ["O", 0.0754, 0.7624, 0.8048], ["Y", 0.7132, 0.0011, 0.9296], ["Y", 0.8322, 0.3998, 0.9294], ["Y", 0.7752, 0.192, 0.8153], ["O", 0.2091, 0.2614, 0.7186], ["O", 0.0719, 0.271, 0.8456], ["Ti", 0.5527, 0.9995, 0.7589], ["O", 0.7674, 0.1116, 0.7655], ["O", 0.1541, 0.9854, 0.7117], ["O", 0.1924, 0.3384, 0.665], ["O", 0.317, 0.5552, 0.7148], ["Ti", 0.8962, 0.0502, 0.7611], ["O", 0.7269, 0.7075, 0.7087], ["O", 0.6673, 0.8486, 0.6649], ["O", 0.6664, 0.3399, 0.9626], ["O", 0.8638, 0.0332, 0.8159], ["O", 0.8216, 0.5136, 0.7078], ["O", 0.492, 0.9185, 0.9061], ["Ti", 0.0796, 0.146, 0.8203], ["O", 0.2093, 0.2721, 0.9054], ["Ti", 0.504, 0.6299, 0.8772], ["O", 0.4754, 0.5074, 0.9095], ["O", 0.3701, 0.1106, 0.8856], ["O", 0.5552, 0.8618, 0.7291], ["O", 0.2914, 0.6718, 0.8137], ["O", 0.5, 0.5072, 0.6634], ["O", 0.0558, 0.2198, 0.7772], ["O", 0.3083, 0.9022, 0.8436], ["Ti", 0.0439, 0.2604, 0.8893], ["O", 0.3346, 0.6908, 0.9606], ["Ti", 0.3446, 0.8414, 0.9393], ["Ti", 0.9388, 0.799, 0.7849], ["O", 0.6617, 0.8151, 0.9606], ["O", 0.8299, 0.1748, 0.6637], ["O", 0.0051, 0.5038, 0.6623], ["O", 0.4987, 0.9902, 0.9618], ["O", 0.201, 0.8526, 0.9642], ["O", 0.2111, 0.8242, 0.9067], ["O", 0.3685, 0.6815, 0.8701], ["Y", 0.2788, 0.005, 0.7986], ["O", 0.1936, 0.3555, 0.962], ["O", 0.1504, 0.7021, 0.7126], ["Ti", 0.1464, 0.1152, 0.6881], ["O", 0.4916, 0.0087, 0.6647], ["O", 0.8144, 0.7555, 0.8188], ["O", 0.3273, 0.439, 0.769], ["Ti", 0.1516, 0.5582, 0.692], ["O", 0.3026, 0.6548, 0.6627], ["Ti", 0.7047, 0.8623, 0.7059], ["Y", 0.9765, 0.765, 0.6986], ["O", 0.7809, 0.5856, 0.9134], ["O", 0.8827, 0.0229, 0.7187], ["O", 0.5316, 0.6417, 0.7898], ["Y", 0.0065, 0.7948, 0.9366], ["O", 0.8194, 0.6591, 0.6605], ["O", 0.6608, 0.3516, 0.664], ["O", 0.3522, 0.8966, 0.7577], ["Ti", 0.531, 0.0816, 0.884], ["O", 0.3363, 0.1985, 0.9605], ["O", 0.8795, 0.0757, 0.8914], ["O", 0.5924, 0.0514, 0.8466], ["O", 0.6895, 0.2013, 0.9023], ["O", 0.2853, 0.2428, 0.8067], ["Ti", 0.5629, 0.2778, 0.7609], ["O", 0.311, 0.1603, 0.6649], ["O", 0.546, 0.8863, 0.795], ["O", 0.7742, 0.3694, 0.7566], ["Ti", 0.2068, 0.9452, 0.8765], ["O", 0.5037, 0.5017, 0.9633], ["Y", 0.8544, 0.8904, 0.8652], ["Ti", 0.6762, 0.8081, 0.8046], ["O", 0.1611, 0.8393, 0.663], ["O", 0.9971, 0.4129, 0.7176], ["Ti", 0.4322, 0.8204, 0.84], ["O", 0.9285, 0.4303, 0.8195], ["Ti", 0.6682, 0.5169, 0.6903], ["Y", 0.3569, 0.6677, 0.7639], ["O", 0.5102, 0.4164, 0.7159], ["O", 0.1055, 0.5628, 0.7701], ["Ti", 0.449, 0.4492, 0.8063], ["O", 0.613, 0.802, 0.8456], ["O", 0.6779, 0.7653, 0.901], ["O", 0.809, 0.6713, 0.9653], ["O", 0.4835, 0.5054, 0.8454], ["Ti", 0.9432, 0.5172, 0.7447], ["Ti", 0.659, 0.6278, 0.9336], ["Ti", 0.3264, 0.3418, 0.9386], ["O", 0.5795, 0.4138, 0.7888], ["Ti", 0.3553, 0.4285, 0.697], ["O", 0.0005, 0.3889, 0.8992], ["Ti", 0.0876, 0.5949, 0.8104], ["Y", 0.3433, 0.9485, 0.7021], ["O", 0.9992, 0.9756, 0.9598], ["O", 0.3602, 0.1749, 0.7567], ["O", 0.8322, 0.1823, 0.9601], ["O", 0.0709, 0.9927, 0.7773], ["O", 0.5639, 0.1355, 0.7271], ["O", 0.9984, 0.5414, 0.9618]]}, "structure_after_r2scan": {"lattice_angstrom": [[9.228, 5.328, 0.0], [-9.228, 5.328, 0.0], [0.0, 0.0, 43.749]], "sites_fractional": [["Si", 0.0008, 0.5008, 0.6251], ["Si", 0.1678, 0.835, 0.6261], ["Si", 0.9989, 0.9972, 0.6262], ["Si", 0.1682, 0.3358, 0.6261], ["Si", 0.3317, 0.6689, 0.628], ["Si", 0.3333, 0.1681, 0.6258], ["Si", 0.4994, 0.4998, 0.6255], ["Si", 0.6668, 0.8326, 0.6275], ["Si", 0.5023, 0.0023, 0.6286], ["Si", 0.6649, 0.3315, 0.625], ["Si", 0.8317, 0.662, 0.625], ["Si", 0.8344, 0.1661, 0.6265], ["C", 0.1674, 0.6688, 0.6118], ["C", 0.3354, 0.002, 0.6128], ["C", 0.1654, 0.1668, 0.6124], ["C", 0.3342, 0.5029, 0.6125], ["C", 0.5003, 0.8342, 0.6138], ["C", 0.4988, 0.3333, 0.6115], ["C", 0.6661, 0.6665, 0.6123], ["C", 0.8332, 0.9982, 0.6127], ["C", 0.6666, 0.1657, 0.6122], ["C", 0.8327, 0.4971, 0.6111], ["C", 0.9992, 0.8315, 0.612], ["C", 0.0013, 0.3335, 0.612], ["Si", 0.1671, 0.6673, 0.5688], ["Si", 0.3342, 0.0004, 0.5692], ["Si", 0.1661, 0.1667, 0.5689], ["Si", 0.3335, 0.501, 0.569], ["Si", 0.4999, 0.8335, 0.5697], ["Si", 0.4995, 0.333, 0.5685], ["Si", 0.6663, 0.6668, 0.5689], ["Si", 0.8331, 0.9993, 0.5692], ["Si", 0.6663, 0.166, 0.5691], ["Si", 0.8334, 0.4992, 0.5684], ["Si", 0.9998, 0.8328, 0.5688], ["Si", 0.0002, 0.3332, 0.5689], ["C", 0.1667, 0.5, 0.5546], ["C", 0.3333, 0.8333, 0.5546], ["C", 0.1667, 1.0, 0.5546], ["C", 0.3333, 0.3333, 0.5546], ["C", 0.5, 0.6667, 0.5546], ["C", 0.5, 0.1667, 0.5546], ["C", 0.6667, 0.5, 0.5546], ["C", 0.8333, 0.8333, 0.5546], ["C", 0.6667, 1.0, 0.5546], ["C", 0.8333, 0.3333, 0.5546], ["C", 0.0, 0.6667, 0.5546], ["C", 0.0, 0.1667, 0.5546], ["Si", 0.1667, 0.5, 0.5113], ["Si", 0.3333, 0.8333, 0.5113], ["Si", 0.1667, 1.0, 0.5113], ["Si", 0.3333, 0.3333, 0.5113], ["Si", 0.5, 0.6667, 0.5113], ["Si", 0.5, 0.1667, 0.5113], ["Si", 0.6667, 0.5, 0.5113], ["Si", 0.8333, 0.8333, 0.5113], ["Si", 0.6667, 1.0, 0.5113], ["Si", 0.8333, 0.3333, 0.5113], ["Si", 0.0, 0.6667, 0.5113], ["Si", 0.0, 0.1667, 0.5113], ["C", 0.1667, 0.6667, 0.4969], ["C", 0.3333, 0.0, 0.4969], ["C", 0.1667, 0.1667, 0.4969], ["C", 0.3333, 0.5, 0.4969], ["C", 0.5, 0.8333, 0.4969], ["C", 0.5, 0.3333, 0.4969], ["C", 0.6667, 0.6667, 0.4969], ["C", 0.8333, 0.0, 0.4969], ["C", 0.6667, 0.1667, 0.4969], ["C", 0.8333, 0.5, 0.4969], ["C", 0.0, 0.8333, 0.4969], ["C", 0.0, 0.3333, 0.4969], ["Si", 0.1667, 0.6667, 0.4537], ["Si", 0.3333, 0.0, 0.4537], ["Si", 0.1667, 0.1667, 0.4537], ["Si", 0.3333, 0.5, 0.4537], ["Si", 0.5, 0.8333, 0.4537], ["Si", 0.5, 0.3333, 0.4537], ["Si", 0.6667, 0.6667, 0.4537], ["Si", 0.8333, 0.0, 0.4537], ["Si", 0.6667, 0.1667, 0.4537], ["Si", 0.8333, 0.5, 0.4537], ["Si", 0.0, 0.8333, 0.4537], ["Si", 0.0, 0.3333, 0.4537], ["C", 1.0, 0.5, 0.4395], ["C", 0.1667, 0.8333, 0.4395], ["C", 0.0, 0.0, 0.4395], ["C", 0.1667, 0.3333, 0.4395], ["C", 0.3333, 0.6667, 0.4395], ["C", 0.3333, 0.1667, 0.4395], ["C", 0.5, 0.5, 0.4395], ["C", 0.6667, 0.8333, 0.4395], ["C", 0.5, 1.0, 0.4395], ["C", 0.6667, 0.3333, 0.4395], ["C", 0.8333, 0.6667, 0.4395], ["C", 0.8333, 0.1667, 0.4395], ["Si", 1.0, 0.5, 0.3962], ["Si", 0.1667, 0.8333, 0.3962], ["Si", 0.0, 0.0, 0.3962], ["Si", 0.1667, 0.3333, 0.3962], ["Si", 0.3333, 0.6667, 0.3962], ["Si", 0.3333, 0.1667, 0.3962], ["Si", 0.5, 0.5, 0.3962], ["Si", 0.6667, 0.8333, 0.3962], ["Si", 0.5, 1.0, 0.3962], ["Si", 0.6667, 0.3333, 0.3962], ["Si", 0.8333, 0.6667, 0.3962], ["Si", 0.8333, 0.1667, 0.3962], ["C", 0.1667, 0.6667, 0.3818], ["C", 0.3333, 0.0, 0.3818], ["C", 0.1667, 0.1667, 0.3818], ["C", 0.3333, 0.5, 0.3818], ["C", 0.5, 0.8333, 0.3818], ["C", 0.5, 0.3333, 0.3818], ["C", 0.6667, 0.6667, 0.3818], ["C", 0.8333, 0.0, 0.3818], ["C", 0.6667, 0.1667, 0.3818], ["C", 0.8333, 0.5, 0.3818], ["C", 0.0, 0.8333, 0.3818], ["C", 0.0, 0.3333, 0.3818], ["H", 0.1667, 0.6667, 0.3573], ["H", 0.3333, 0.0, 0.3573], ["H", 0.1667, 0.1667, 0.3573], ["H", 0.3333, 0.5, 0.3573], ["H", 0.5, 0.8333, 0.3573], ["H", 0.5, 0.3333, 0.3573], ["H", 0.6667, 0.6667, 0.3573], ["H", 0.8333, 0.0, 0.3573], ["H", 0.6667, 0.1667, 0.3573], ["H", 0.8333, 0.5, 0.3573], ["H", 0.0, 0.8333, 0.3573], ["H", 0.0, 0.3333, 0.3573], ["Si", 0.0005, 0.5079, 0.9992], ["Si", 0.1739, 0.8364, 0.0019], ["Si", 0.995, 0.9936, 0.9963], ["Si", 0.1677, 0.3341, 0.9997], ["Si", 0.3338, 0.6678, 0.0014], ["Si", 0.3324, 0.1688, 0.0003], ["Si", 0.4984, 0.4997, 0.001], ["Si", 0.6632, 0.8318, 0.0003], ["Si", 0.5002, 0.0007, 0.0005], ["Si", 0.665, 0.3388, 0.9979], ["Si", 0.8256, 0.6648, 0.0017], ["Si", 0.8339, 0.169, 0.9988], ["C", 0.1679, 0.6678, 0.0152], ["C", 0.3358, 0.0048, 0.0149], ["C", 0.1622, 0.1635, 0.0132], ["C", 0.3327, 0.5007, 0.0145], ["C", 0.499, 0.8344, 0.0152], ["C", 0.4995, 0.3337, 0.0145], ["C", 0.6628, 0.6666, 0.0156], ["C", 0.8331, 0.001, 0.0131], ["C", 0.6671, 0.1707, 0.0126], ["C", 0.8311, 0.5004, 0.0144], ["C", 0.0002, 0.8313, 0.0132], ["C", 0.0008, 0.3374, 0.0126], ["Si", 0.1665, 0.6664, 0.0579], ["Si", 0.3341, 0.0012, 0.0578], ["Si", 0.165, 0.1655, 0.0568], ["Si", 0.3333, 0.5002, 0.0576], ["Si", 0.5, 0.8336, 0.0578], ["Si", 0.5003, 0.3332, 0.0575], ["Si", 0.6656, 0.6663, 0.058], ["Si", 0.8339, 0.0005, 0.0567], ["Si", 0.6666, 0.1676, 0.0567], ["Si", 0.8326, 0.4996, 0.0574], ["Si", 1.0, 0.8329, 0.0571], ["Si", 0.0002, 0.3339, 0.0567], ["C", 0.1667, 0.5, 0.0718], ["C", 0.3333, 0.8333, 0.0718], ["C", 0.1667, 1.0, 0.0718], ["C", 0.3333, 0.3333, 0.0718], ["C", 0.5, 0.6667, 0.0718], ["C", 0.5, 0.1667, 0.0718], ["C", 0.6667, 0.5, 0.0718], ["C", 0.8333, 0.8333, 0.0718], ["C", 0.6667, 1.0, 0.0718], ["C", 0.8333, 0.3333, 0.0718], ["C", 0.0, 0.6667, 0.0718], ["C", 0.0, 0.1667, 0.0718], ["Si", 0.1667, 0.5, 0.1151], ["Si", 0.3333, 0.8333, 0.1151], ["Si", 0.1667, 1.0, 0.1151], ["Si", 0.3333, 0.3333, 0.1151], ["Si", 0.5, 0.6667, 0.1151], ["Si", 0.5, 0.1667, 0.1151], ["Si", 0.6667, 0.5, 0.1151], ["Si", 0.8333, 0.8333, 0.1151], ["Si", 0.6667, 1.0, 0.1151], ["Si", 0.8333, 0.3333, 0.1151], ["Si", 0.0, 0.6667, 0.1151], ["Si", 0.0, 0.1667, 0.1151], ["C", 0.1667, 0.6667, 0.1295], ["C", 0.3333, 0.0, 0.1295], ["C", 0.1667, 0.1667, 0.1295], ["C", 0.3333, 0.5, 0.1295], ["C", 0.5, 0.8333, 0.1295], ["C", 0.5, 0.3333, 0.1295], ["C", 0.6667, 0.6667, 0.1295], ["C", 0.8333, 0.0, 0.1295], ["C", 0.6667, 0.1667, 0.1295], ["C", 0.8333, 0.5, 0.1295], ["C", 0.0, 0.8333, 0.1295], ["C", 0.0, 0.3333, 0.1295], ["Si", 0.1667, 0.6667, 0.1727], ["Si", 0.3333, 0.0, 0.1727], ["Si", 0.1667, 0.1667, 0.1727], ["Si", 0.3333, 0.5, 0.1727], ["Si", 0.5, 0.8333, 0.1727], ["Si", 0.5, 0.3333, 0.1727], ["Si", 0.6667, 0.6667, 0.1727], ["Si", 0.8333, 0.0, 0.1727], ["Si", 0.6667, 0.1667, 0.1727], ["Si", 0.8333, 0.5, 0.1727], ["Si", 0.0, 0.8333, 0.1727], ["Si", 0.0, 0.3333, 0.1727], ["C", 1.0, 0.5, 0.1869], ["C", 0.1667, 0.8333, 0.1869], ["C", 0.0, 0.0, 0.1869], ["C", 0.1667, 0.3333, 0.1869], ["C", 0.3333, 0.6667, 0.1869], ["C", 0.3333, 0.1667, 0.1869], ["C", 0.5, 0.5, 0.1869], ["C", 0.6667, 0.8333, 0.1869], ["C", 0.5, 1.0, 0.1869], ["C", 0.6667, 0.3333, 0.1869], ["C", 0.8333, 0.6667, 0.1869], ["C", 0.8333, 0.1667, 0.1869], ["Si", 1.0, 0.5, 0.2302], ["Si", 0.1667, 0.8333, 0.2302], ["Si", 0.0, 0.0, 0.2302], ["Si", 0.1667, 0.3333, 0.2302], ["Si", 0.3333, 0.6667, 0.2302], ["Si", 0.3333, 0.1667, 0.2302], ["Si", 0.5, 0.5, 0.2302], ["Si", 0.6667, 0.8333, 0.2302], ["Si", 0.5, 1.0, 0.2302], ["Si", 0.6667, 0.3333, 0.2302], ["Si", 0.8333, 0.6667, 0.2302], ["Si", 0.8333, 0.1667, 0.2302], ["C", 0.1667, 0.6667, 0.2446], ["C", 0.3333, 0.0, 0.2446], ["C", 0.1667, 0.1667, 0.2446], ["C", 0.3333, 0.5, 0.2446], ["C", 0.5, 0.8333, 0.2446], ["C", 0.5, 0.3333, 0.2446], ["C", 0.6667, 0.6667, 0.2446], ["C", 0.8333, 0.0, 0.2446], ["C", 0.6667, 0.1667, 0.2446], ["C", 0.8333, 0.5, 0.2446], ["C", 0.0, 0.8333, 0.2446], ["C", 0.0, 0.3333, 0.2446], ["H", 0.1667, 0.6667, 0.2691], ["H", 0.3333, 0.0, 0.2691], ["H", 0.1667, 0.1667, 0.2691], ["H", 0.3333, 0.5, 0.2691], ["H", 0.5, 0.8333, 0.2691], ["H", 0.5, 0.3333, 0.2691], ["H", 0.6667, 0.6667, 0.2691], ["H", 0.8333, 0.0, 0.2691], ["H", 0.6667, 0.1667, 0.2691], ["H", 0.8333, 0.5, 0.2691], ["H", 0.0, 0.8333, 0.2691], ["H", 0.0, 0.3333, 0.2691], ["O", 0.0085, 0.9884, 0.6642], ["O", 0.0335, 0.8501, 0.8927], ["O", 0.9382, 0.6265, 0.752], ["Y", 0.7288, 0.215, 0.6958], ["O", 0.1222, 0.9452, 0.84], ["O", 0.5395, 0.0631, 0.7926], ["Ti", 0.2379, 0.1826, 0.7588], ["O", 0.7919, 0.7833, 0.769], ["O", 0.0706, 0.6847, 0.807], ["Y", 0.7476, 0.9822, 0.9316], ["Y", 0.86, 0.3603, 0.9297], ["Y", 0.7911, 0.1183, 0.8224], ["O", 0.2035, 0.1904, 0.7153], ["O", 0.0781, 0.2044, 0.8431], ["Ti", 0.5452, 0.9243, 0.7621], ["O", 0.759, 0.0386, 0.7729], ["O", 0.1608, 0.9141, 0.7161], ["O", 0.1851, 0.3536, 0.6641], ["O", 0.3034, 0.4883, 0.7143], ["Ti", 0.8857, 0.9824, 0.7629], ["O", 0.7244, 0.6625, 0.7113], ["O", 0.6678, 0.828, 0.6653], ["O", 0.671, 0.3627, 0.9599], ["O", 0.8709, 0.9591, 0.8184], ["O", 0.8049, 0.4583, 0.7085], ["O", 0.5104, 0.8822, 0.9106], ["Ti", 0.086, 0.0723, 0.8192], ["O", 0.2076, 0.224, 0.9067], ["Ti", 0.5146, 0.5615, 0.8786], ["O", 0.4858, 0.4286, 0.9095], ["O", 0.3767, 0.0506, 0.885], ["O", 0.5379, 0.79, 0.7295], ["O", 0.2854, 0.5884, 0.8159], ["O", 0.4993, 0.4885, 0.6636], ["O", 0.0572, 0.1424, 0.7761], ["O", 0.3107, 0.8295, 0.8446], ["Ti", 0.0525, 0.2052, 0.8864], ["O", 0.3338, 0.6771, 0.9632], ["Ti", 0.3537, 0.8256, 0.9412], ["Ti", 0.9396, 0.727, 0.786], ["O", 0.6534, 0.8215, 0.9638], ["O", 0.8348, 0.1644, 0.6631], ["O", 0.0115, 0.5076, 0.6626], ["O", 0.4903, 0.9862, 0.9629], ["O", 0.2014, 0.8421, 0.9645], ["O", 0.2146, 0.7738, 0.9083], ["O", 0.3847, 0.6257, 0.874], ["Y", 0.2773, 0.9284, 0.7997], ["O", 0.1911, 0.3406, 0.9623], ["O", 0.1491, 0.6362, 0.714], ["Ti", 0.1664, 0.0367, 0.6877], ["O", 0.5048, 0.0074, 0.6663], ["O", 0.8129, 0.6797, 0.8199], ["O", 0.3212, 0.3649, 0.769], ["Ti", 0.1411, 0.4906, 0.6899], ["O", 0.3159, 0.6686, 0.6656], ["Ti", 0.6954, 0.8111, 0.7057], ["Y", 0.9835, 0.6959, 0.699], ["O", 0.8183, 0.5356, 0.9138], ["O", 0.8587, 0.9667, 0.7213], ["O", 0.5288, 0.5621, 0.7896], ["Y", 0.0061, 0.7584, 0.9375], ["O", 0.8229, 0.6415, 0.6619], ["O", 0.6552, 0.3309, 0.6625], ["O", 0.3457, 0.8197, 0.7618], ["Ti", 0.5417, 0.0287, 0.8851], ["O", 0.3344, 0.1805, 0.9624], ["O", 0.885, 0.0223, 0.8887], ["O", 0.5974, 0.9746, 0.8493], ["O", 0.7002, 0.1642, 0.9015], ["O", 0.2869, 0.169, 0.8057], ["Ti", 0.5673, 0.2039, 0.7658], ["O", 0.3241, 0.1736, 0.6641], ["O", 0.5372, 0.8019, 0.7965], ["O", 0.7704, 0.3009, 0.7557], ["Ti", 0.2123, 0.8862, 0.8767], ["O", 0.495, 0.4868, 0.9633], ["Y", 0.8554, 0.8251, 0.8655], ["Ti", 0.6729, 0.7257, 0.805], ["O", 0.1716, 0.848, 0.664], ["O", 0.9825, 0.3531, 0.7133], ["Ti", 0.4324, 0.7471, 0.841], ["O", 0.931, 0.3574, 0.8231], ["Ti", 0.6626, 0.4831, 0.6902], ["Y", 0.3509, 0.5914, 0.7647], ["O", 0.5002, 0.3704, 0.7132], ["O", 0.0952, 0.4833, 0.7701], ["Ti", 0.4439, 0.3718, 0.8072], ["O", 0.6148, 0.7268, 0.8458], ["O", 0.687, 0.6839, 0.9003], ["O", 0.8015, 0.6578, 0.964], ["O", 0.4752, 0.4301, 0.8459], ["Ti", 0.9399, 0.4492, 0.7436], ["Ti", 0.6672, 0.527, 0.9345], ["Ti", 0.3221, 0.3158, 0.9401], ["O", 0.5831, 0.3386, 0.7936], ["Ti", 0.344, 0.3673, 0.6934], ["O", 0.0094, 0.3331, 0.8984], ["Ti", 0.0851, 0.5186, 0.811], ["Y", 0.3522, 0.8547, 0.701], ["O", 0.9804, 0.9641, 0.9595], ["O", 0.3717, 0.1193, 0.7559], ["O", 0.8329, 0.1743, 0.961], ["O", 0.0745, 0.9174, 0.7798], ["O", 0.5613, 0.0585, 0.7308], ["O", 0.999, 0.53, 0.9623]]}, "definitions": "The barrier for holes is the channel's valence edge less the insulator's, and that for electrons is the insulator's conduction edge less the channel's. By our own rule, the glass's valence edge passes over one filled level for every 20 anions, which in oxides usually puts it 0.2 to 0.7 eV under the highest, and with nitrogen can put it further. Its conduction edge passes over up to as many empty levels that are spread over fewer than ten atoms.", "run_times": ["r²SCAN and HSE06 on the channel's crystal (8 atoms): 8 s on 16 vCPUs (Intel Xeon).", "melt, quench and vibrations of the glass with PET-MAD, 6 runs (97 atoms): 1,514 to 4,468 s each on 4 vCPUs (AMD EPYC).", "r²SCAN relaxation of the glass in the DFT code, 6 runs (97 atoms): 209 to 408 s each on 16 vCPUs (AMD EPYC).", "levels of the glass in the DFT code, once with HSE06 and twice with dielectric-dependent PBE0, 6 runs (97 atoms): 216 to 552 s each on 16 vCPUs (AMD EPYC, Intel Xeon).", "melt and quench of the insulator on the channel with PET-MAD, 10 runs (274 atoms): 628 to 1,758 s each on 16 vCPUs (AMD EPYC, Intel Xeon).", "r²SCAN relaxation of the stack in the DFT code, 10 runs (370 atoms): 175 to 387 s each on 16 vCPUs (AMD EPYC, Intel Xeon)."]}